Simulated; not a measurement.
{"material": "amorphous Ba₀.₅Ta₀.₅O₁.₂₇N₀.₃₂ on 4H-SiC", "family": "amorphous insulators on GaN and silicon carbide", "design": {"channel": "4H-SiC", "host": "Ba", "guest": "Ta", "share": 0.5, "nitrogen": 0.2}, "what": "one periodic stack of amorphous Ba₀.₅Ta₀.₅O₁.₂₇N₀.₃₂ and 4H-SiC(0001), with two interfaces", "formula": "Ba17Ta17C120H24N13O52Si120", "method": "Quenched from the melt with the learned potential PET-MAD, and partly relaxed in r²SCAN with the channel's inner planes held. The barriers use this stack's line-up, HSE06 edges for the channel, and dielectric-dependent PBE0 edges for the vibrating glass. The channel is two mirrored halves, whose backs are capped with hydrogen and face each other across a gap.", "check_against_measurements": {"summary": "Barriers for holes were compared with 18 photoemission values from three groups, mostly of simple oxides on GaN. A change of insulator within one group's values was 0.63 eV off, against 1.03 eV for predicting no change, but among the metal oxides alone it was hardly better than predicting no change. Barriers for electrons failed the same check (1.6 eV off, no better than no change), and oxynitrides, the interface's own dipole and the other properties are unchecked.", "properties": {"barrier for holes": {"bar": "missed, with an error in a change of 0.63 eV, where 0.5 was allowed and predicting no change gives 1.03", "least_change_taken_as_resolved": "0.65 eV"}}, "failed": {"barrier for electrons": "an error in a change of 1.63 eV, against a bar of 0.50 and 1.60 for predicting no change"}}, "known_limit": "Against 12 measured cases on GaN and SiC, ten of this method's conduction edges were within about 0.8 eV, as often high as low. MgO's was about 3 eV too low, and that of an oxide of Al and Ti 1.5 eV too high. So a change in the barrier for electrons between insulators was no better than predicting none.", "caveats": ["By our own rule, a cell is partly crystallised if its cations' strongest Bragg peak is over half a perfect crystal's. Glassy ones have 0.15 to 0.4 of it, and some lie between.", "The hybrid's gaps of these glasses can miss those of real films by about 2 eV either way. Silica's is 9.9 eV against a measured 8.9 (Afanas'ev and Stesmans, 2000), and MgO's barriers on GaN are 2.3 eV for holes and 0.1 for electrons, against a measured 1.2 and 2.8 (Supardan and colleagues, 2019)."], "quench_ps": 13.8, "partly_crystallised": false, "strongest_bragg_peak_of_the_cations": 0.27, "barriers_ev": {"electrons": -0.085, "holes": 2.013}, "r2scan_gap_at_one_k_point_ev": 0.966, "largest_force_left_ev_angstrom": 0.066, "structure_from_learned_potential": {"lattice_angstrom": [[9.228, 5.328, 0.0], [-9.228, 5.328, 0.0], [0.0, 0.0, 49.713]], "sites_fractional": [["Si", 0.9931, 0.4937, 0.5541], ["Si", 0.1656, 0.8356, 0.5547], ["Si", 0.0004, 0.0014, 0.5524], ["Si", 0.1615, 0.3366, 0.5529], ["Si", 0.3288, 0.6654, 0.5428], ["Si", 0.3384, 0.1677, 0.5516], ["Si", 0.5005, 0.4982, 0.5527], ["Si", 0.6601, 0.8312, 0.5541], ["Si", 0.4973, 0.0014, 0.5417], ["Si", 0.6638, 0.3362, 0.5516], ["Si", 0.835, 0.6748, 0.5522], ["Si", 0.8285, 0.1619, 0.5529], ["C", 0.1609, 0.6651, 0.5404], ["C", 0.3285, 0.9968, 0.5378], ["C", 0.1684, 0.1709, 0.54], ["C", 0.3327, 0.5, 0.5388], ["C", 0.4975, 0.8332, 0.5374], ["C", 0.499, 0.3346, 0.5378], ["C", 0.6641, 0.6677, 0.5396], ["C", 0.8292, 0.9962, 0.5399], ["C", 0.6653, 0.1676, 0.538], ["C", 0.8335, 0.5034, 0.5397], ["C", 0.0032, 0.8366, 0.5387], ["C", 0.9949, 0.3312, 0.539], ["Si", 0.1637, 0.666, 0.5007], ["Si", 0.3308, 0.9994, 0.4997], ["Si", 0.1666, 0.1677, 0.5016], ["Si", 0.3332, 0.4987, 0.5002], ["Si", 0.5008, 0.8331, 0.4989], ["Si", 0.5002, 0.3343, 0.5007], ["Si", 0.6671, 0.6671, 0.5015], ["Si", 0.8332, 0.9989, 0.5016], ["Si", 0.6678, 0.1682, 0.4998], ["Si", 0.8333, 0.5008, 0.5015], ["Si", 0.0005, 0.834, 0.5012], ["Si", 0.9987, 0.3323, 0.5013], ["C", 0.1667, 0.5, 0.488], ["C", 0.3333, 0.8333, 0.488], ["C", 0.1667, 1.0, 0.488], ["C", 0.3333, 0.3333, 0.488], ["C", 0.5, 0.6667, 0.488], ["C", 0.5, 0.1667, 0.488], ["C", 0.6667, 0.5, 0.488], ["C", 0.8333, 0.8333, 0.488], ["C", 0.6667, 1.0, 0.488], ["C", 0.8333, 0.3333, 0.488], ["C", 0.0, 0.6667, 0.488], ["C", 0.0, 0.1667, 0.488], ["Si", 0.1667, 0.5, 0.4499], ["Si", 0.3333, 0.8333, 0.4499], ["Si", 0.1667, 1.0, 0.4499], ["Si", 0.3333, 0.3333, 0.4499], ["Si", 0.5, 0.6667, 0.4499], ["Si", 0.5, 0.1667, 0.4499], ["Si", 0.6667, 0.5, 0.4499], ["Si", 0.8333, 0.8333, 0.4499], ["Si", 0.6667, 1.0, 0.4499], ["Si", 0.8333, 0.3333, 0.4499], ["Si", 0.0, 0.6667, 0.4499], ["Si", 0.0, 0.1667, 0.4499], ["C", 0.1667, 0.6667, 0.4373], ["C", 0.3333, 0.0, 0.4373], ["C", 0.1667, 0.1667, 0.4373], ["C", 0.3333, 0.5, 0.4373], ["C", 0.5, 0.8333, 0.4373], ["C", 0.5, 0.3333, 0.4373], ["C", 0.6667, 0.6667, 0.4373], ["C", 0.8333, 0.0, 0.4373], ["C", 0.6667, 0.1667, 0.4373], ["C", 0.8333, 0.5, 0.4373], ["C", 0.0, 0.8333, 0.4373], ["C", 0.0, 0.3333, 0.4373], ["Si", 0.1667, 0.6667, 0.3993], ["Si", 0.3333, 0.0, 0.3993], ["Si", 0.1667, 0.1667, 0.3993], ["Si", 0.3333, 0.5, 0.3993], ["Si", 0.5, 0.8333, 0.3993], ["Si", 0.5, 0.3333, 0.3993], ["Si", 0.6667, 0.6667, 0.3993], ["Si", 0.8333, 0.0, 0.3993], ["Si", 0.6667, 0.1667, 0.3993], ["Si", 0.8333, 0.5, 0.3993], ["Si", 0.0, 0.8333, 0.3993], ["Si", 0.0, 0.3333, 0.3993], ["C", 1.0, 0.5, 0.3867], ["C", 0.1667, 0.8333, 0.3867], ["C", 0.0, 0.0, 0.3867], ["C", 0.1667, 0.3333, 0.3867], ["C", 0.3333, 0.6667, 0.3867], ["C", 0.3333, 0.1667, 0.3867], ["C", 0.5, 0.5, 0.3867], ["C", 0.6667, 0.8333, 0.3867], ["C", 0.5, 1.0, 0.3867], ["C", 0.6667, 0.3333, 0.3867], ["C", 0.8333, 0.6667, 0.3867], ["C", 0.8333, 0.1667, 0.3867], ["Si", 1.0, 0.5, 0.3487], ["Si", 0.1667, 0.8333, 0.3487], ["Si", 0.0, 0.0, 0.3487], ["Si", 0.1667, 0.3333, 0.3487], ["Si", 0.3333, 0.6667, 0.3487], ["Si", 0.3333, 0.1667, 0.3487], ["Si", 0.5, 0.5, 0.3487], ["Si", 0.6667, 0.8333, 0.3487], ["Si", 0.5, 1.0, 0.3487], ["Si", 0.6667, 0.3333, 0.3487], ["Si", 0.8333, 0.6667, 0.3487], ["Si", 0.8333, 0.1667, 0.3487], ["C", 0.1667, 0.6667, 0.336], ["C", 0.3333, 0.0, 0.336], ["C", 0.1667, 0.1667, 0.336], ["C", 0.3333, 0.5, 0.336], ["C", 0.5, 0.8333, 0.336], ["C", 0.5, 0.3333, 0.336], ["C", 0.6667, 0.6667, 0.336], ["C", 0.8333, 0.0, 0.336], ["C", 0.6667, 0.1667, 0.336], ["C", 0.8333, 0.5, 0.336], ["C", 0.0, 0.8333, 0.336], ["C", 0.0, 0.3333, 0.336], ["H", 0.1667, 0.6667, 0.3144], ["H", 0.3333, 0.0, 0.3144], ["H", 0.1667, 0.1667, 0.3144], ["H", 0.3333, 0.5, 0.3144], ["H", 0.5, 0.8333, 0.3144], ["H", 0.5, 0.3333, 0.3144], ["H", 0.6667, 0.6667, 0.3144], ["H", 0.8333, 0.0, 0.3144], ["H", 0.6667, 0.1667, 0.3144], ["H", 0.8333, 0.5, 0.3144], ["H", 0.0, 0.8333, 0.3144], ["H", 0.0, 0.3333, 0.3144], ["Si", 0.0009, 0.5017, 0.9961], ["Si", 0.1666, 0.8374, 0.9997], ["Si", 0.0022, 0.0018, 0.0007], ["Si", 0.1701, 0.3357, 0.9992], ["Si", 0.3357, 0.6666, 1.0], ["Si", 0.3323, 0.1671, 0.9998], ["Si", 0.5006, 0.5026, 0.0015], ["Si", 0.6708, 0.8369, 0.0017], ["Si", 0.5001, 0.0026, 0.9999], ["Si", 0.6649, 0.3346, 0.9996], ["Si", 0.8334, 0.6709, 0.9998], ["Si", 0.8339, 0.1676, 0.0001], ["C", 0.1675, 0.6681, 0.0108], ["C", 0.3344, 0.0017, 0.0128], ["C", 0.1681, 0.1683, 0.013], ["C", 0.3342, 0.5021, 0.0134], ["C", 0.5007, 0.836, 0.0126], ["C", 0.4989, 0.334, 0.0126], ["C", 0.6671, 0.6689, 0.0138], ["C", 0.8363, 0.0031, 0.0132], ["C", 0.6669, 0.1684, 0.0125], ["C", 0.8342, 0.5009, 0.0113], ["C", 0.0012, 0.8353, 0.0133], ["C", 0.0006, 0.336, 0.0114], ["Si", 0.1662, 0.6663, 0.0497], ["Si", 0.3334, 0.0002, 0.0506], ["Si", 0.1671, 0.167, 0.0506], ["Si", 0.3332, 0.5004, 0.0508], ["Si", 0.4996, 0.8336, 0.0506], ["Si", 0.4997, 0.3333, 0.0506], ["Si", 0.6669, 0.667, 0.051], ["Si", 0.8343, 0.0008, 0.0509], ["Si", 0.6668, 0.1672, 0.0505], ["Si", 0.8339, 0.4999, 0.0497], ["Si", 0.0003, 0.8336, 0.0507], ["Si", 0.0, 0.3343, 0.0498], ["C", 0.1667, 0.5, 0.0632], ["C", 0.3333, 0.8333, 0.0632], ["C", 0.1667, 1.0, 0.0632], ["C", 0.3333, 0.3333, 0.0632], ["C", 0.5, 0.6667, 0.0632], ["C", 0.5, 0.1667, 0.0632], ["C", 0.6667, 0.5, 0.0632], ["C", 0.8333, 0.8333, 0.0632], ["C", 0.6667, 1.0, 0.0632], ["C", 0.8333, 0.3333, 0.0632], ["C", 0.0, 0.6667, 0.0632], ["C", 0.0, 0.1667, 0.0632], ["Si", 0.1667, 0.5, 0.1013], ["Si", 0.3333, 0.8333, 0.1013], ["Si", 0.1667, 1.0, 0.1013], ["Si", 0.3333, 0.3333, 0.1013], ["Si", 0.5, 0.6667, 0.1013], ["Si", 0.5, 0.1667, 0.1013], ["Si", 0.6667, 0.5, 0.1013], ["Si", 0.8333, 0.8333, 0.1013], ["Si", 0.6667, 1.0, 0.1013], ["Si", 0.8333, 0.3333, 0.1013], ["Si", 0.0, 0.6667, 0.1013], ["Si", 0.0, 0.1667, 0.1013], ["C", 0.1667, 0.6667, 0.114], ["C", 0.3333, 0.0, 0.114], ["C", 0.1667, 0.1667, 0.114], ["C", 0.3333, 0.5, 0.114], ["C", 0.5, 0.8333, 0.114], ["C", 0.5, 0.3333, 0.114], ["C", 0.6667, 0.6667, 0.114], ["C", 0.8333, 0.0, 0.114], ["C", 0.6667, 0.1667, 0.114], ["C", 0.8333, 0.5, 0.114], ["C", 0.0, 0.8333, 0.114], ["C", 0.0, 0.3333, 0.114], ["Si", 0.1667, 0.6667, 0.152], ["Si", 0.3333, 0.0, 0.152], ["Si", 0.1667, 0.1667, 0.152], ["Si", 0.3333, 0.5, 0.152], ["Si", 0.5, 0.8333, 0.152], ["Si", 0.5, 0.3333, 0.152], ["Si", 0.6667, 0.6667, 0.152], ["Si", 0.8333, 0.0, 0.152], ["Si", 0.6667, 0.1667, 0.152], ["Si", 0.8333, 0.5, 0.152], ["Si", 0.0, 0.8333, 0.152], ["Si", 0.0, 0.3333, 0.152], ["C", 1.0, 0.5, 0.1645], ["C", 0.1667, 0.8333, 0.1645], ["C", 0.0, 0.0, 0.1645], ["C", 0.1667, 0.3333, 0.1645], ["C", 0.3333, 0.6667, 0.1645], ["C", 0.3333, 0.1667, 0.1645], ["C", 0.5, 0.5, 0.1645], ["C", 0.6667, 0.8333, 0.1645], ["C", 0.5, 1.0, 0.1645], ["C", 0.6667, 0.3333, 0.1645], ["C", 0.8333, 0.6667, 0.1645], ["C", 0.8333, 0.1667, 0.1645], ["Si", 1.0, 0.5, 0.2026], ["Si", 0.1667, 0.8333, 0.2026], ["Si", 0.0, 0.0, 0.2026], ["Si", 0.1667, 0.3333, 0.2026], ["Si", 0.3333, 0.6667, 0.2026], ["Si", 0.3333, 0.1667, 0.2026], ["Si", 0.5, 0.5, 0.2026], ["Si", 0.6667, 0.8333, 0.2026], ["Si", 0.5, 1.0, 0.2026], ["Si", 0.6667, 0.3333, 0.2026], ["Si", 0.8333, 0.6667, 0.2026], ["Si", 0.8333, 0.1667, 0.2026], ["C", 0.1667, 0.6667, 0.2153], ["C", 0.3333, 0.0, 0.2153], ["C", 0.1667, 0.1667, 0.2153], ["C", 0.3333, 0.5, 0.2153], ["C", 0.5, 0.8333, 0.2153], ["C", 0.5, 0.3333, 0.2153], ["C", 0.6667, 0.6667, 0.2153], ["C", 0.8333, 0.0, 0.2153], ["C", 0.6667, 0.1667, 0.2153], ["C", 0.8333, 0.5, 0.2153], ["C", 0.0, 0.8333, 0.2153], ["C", 0.0, 0.3333, 0.2153], ["H", 0.1667, 0.6667, 0.2368], ["H", 0.3333, 0.0, 0.2368], ["H", 0.1667, 0.1667, 0.2368], ["H", 0.3333, 0.5, 0.2368], ["H", 0.5, 0.8333, 0.2368], ["H", 0.5, 0.3333, 0.2368], ["H", 0.6667, 0.6667, 0.2368], ["H", 0.8333, 0.0, 0.2368], ["H", 0.6667, 0.1667, 0.2368], ["H", 0.8333, 0.5, 0.2368], ["H", 0.0, 0.8333, 0.2368], ["H", 0.0, 0.3333, 0.2368], ["N", 0.5958, 0.575, 0.7905], ["N", 0.3262, 0.4447, 0.8164], ["Ba", 0.3472, 0.7066, 0.7295], ["O", 0.8215, 0.1513, 0.9671], ["Ta", 0.4458, 0.3839, 0.7996], ["O", 0.7765, 0.3339, 0.7225], ["O", 0.5157, 0.3281, 0.916], ["N", 0.6512, 0.1565, 0.9218], ["N", 0.6888, 0.8815, 0.8018], ["O", 0.6304, 0.5399, 0.8693], ["O", 0.9152, 0.9819, 0.845], ["O", 0.3795, 0.6917, 0.7803], ["Ta", 0.033, 0.1091, 0.6627], ["N", 0.1709, 0.8425, 0.5888], ["N", 0.6698, 0.8427, 0.967], ["Ba", 0.1702, 0.1873, 0.7304], ["N", 0.2091, 0.8935, 0.7139], ["Ba", 0.61, 0.4612, 0.73], ["O", 0.4705, 0.4884, 0.6466], ["Ba", 0.2469, 0.7536, 0.9292], ["N", 0.0264, 0.6327, 0.7573], ["O", 0.8437, 0.4633, 0.8154], ["Ta", 0.53, 0.6833, 0.9486], ["O", 0.164, 0.3605, 0.5851], ["O", 0.9119, 0.06, 0.6938], ["O", 0.3317, 0.027, 0.9226], ["O", 0.955, 0.17, 0.7961], ["O", 0.6116, 0.821, 0.5849], ["N", 0.8051, 0.1555, 0.5863], ["Ba", 0.7713, 0.0882, 0.7488], ["O", 0.3545, 0.666, 0.9664], ["O", 0.1569, 0.1495, 0.9193], ["O", 0.8291, 0.6823, 0.9681], ["Ta", 0.6867, 0.0162, 0.9396], ["O", 0.6434, 0.3212, 0.9667], ["Ba", 0.3924, 0.63, 0.6097], ["O", 0.4561, 0.6996, 0.8412], ["O", 0.0273, 0.3503, 0.7482], ["O", 0.8209, 0.0221, 0.9159], ["Ba", 0.6982, 0.501, 0.6206], ["Ta", 0.4044, 0.0393, 0.7034], ["O", 0.373, 0.2998, 0.7673], ["Ta", 0.3105, 0.501, 0.854], ["Ba", 0.1308, 0.7295, 0.6646], ["O", 0.738, 0.1521, 0.8369], ["Ba", 0.0911, 0.4641, 0.7978], ["O", 0.6816, 0.2129, 0.7825], ["O", 0.8829, 0.6536, 0.7114], ["N", 0.7724, 0.2995, 0.6323], ["O", 0.3257, 0.3367, 0.8697], ["Ta", 0.8284, 0.0486, 0.8209], ["O", 0.5042, 0.5185, 0.9686], ["Ba", 0.8199, 0.5454, 0.9323], ["O", 0.1826, 0.3404, 0.9675], ["Ta", 0.1442, 0.0028, 0.9417], ["O", 0.4402, 0.0262, 0.6676], ["Ta", 0.5073, 0.1736, 0.94], ["O", 0.9942, 0.4839, 0.5867], ["O", 0.0075, 0.9995, 0.5849], ["N", 0.2126, 0.2687, 0.6771], ["O", 0.004, 0.5058, 0.9632], ["O", 0.0499, 0.8523, 0.9167], ["Ba", 0.0323, 0.2983, 0.9309], ["O", 0.5292, 0.9886, 0.7211], ["O", 0.386, 0.5716, 0.8912], ["Ba", 0.7648, 0.1896, 0.6765], ["O", 0.5165, 0.2798, 0.8218], ["O", 0.6117, 0.6251, 0.9191], ["O", 0.9757, 0.8919, 0.755], ["O", 0.5061, 0.0131, 0.9664], ["O", 0.8446, 0.7017, 0.5845], ["Ta", 0.9167, 0.303, 0.6108], ["O", 0.3604, 0.1509, 0.5828], ["Ta", 0.4926, 0.4602, 0.8944], ["Ta", 0.5123, 0.6951, 0.8038], ["O", 0.4299, 0.2181, 0.7125], ["O", 0.3309, 0.1535, 0.9667], ["O", 0.1684, 0.8553, 0.967], ["O", 0.523, 0.8299, 0.9234], ["Ta", 0.0277, 0.7806, 0.7339], ["O", 0.2846, 0.5924, 0.66], ["O", 0.013, 0.0054, 0.9678], ["O", 0.131, 0.4732, 0.8532], ["N", 0.9803, 0.2111, 0.639], ["Ta", 0.3467, 0.4711, 0.6743], ["O", 0.4876, 0.4895, 0.5849], ["N", 0.0755, 0.9819, 0.6401], ["O", 0.0909, 0.5417, 0.7031], ["Ba", 0.2625, 0.2439, 0.6151], ["Ta", 0.6927, 0.2777, 0.816], ["Ba", 0.874, 0.7245, 0.7984], ["O", 0.4315, 0.5378, 0.7086], ["Ba", 0.5437, 0.0884, 0.6086], ["O", 0.6577, 0.3276, 0.5832], ["Ta", 0.019, 0.8482, 0.6083], ["Ba", 0.6699, 0.8259, 0.8805], ["O", 0.9498, 0.6875, 0.6316], ["Ta", 0.9676, 0.4684, 0.7316], ["Ba", 0.1608, 0.0583, 0.8758]]}, "structure_after_r2scan": {"lattice_angstrom": [[9.228, 5.328, 0.0], [-9.228, 5.328, 0.0], [0.0, 0.0, 49.713]], "sites_fractional": [["Si", 0.9936, 0.4922, 0.5539], ["Si", 0.1668, 0.8337, 0.5541], ["Si", 0.001, 0.9994, 0.5526], ["Si", 0.1616, 0.3347, 0.5529], ["Si", 0.3292, 0.6646, 0.5426], ["Si", 0.3396, 0.1663, 0.5514], ["Si", 0.5017, 0.497, 0.5525], ["Si", 0.6604, 0.8309, 0.5538], ["Si", 0.4969, 1.0, 0.5418], ["Si", 0.6641, 0.3351, 0.5514], ["Si", 0.8356, 0.6735, 0.5522], ["Si", 0.8309, 0.161, 0.5525], ["C", 0.1613, 0.6635, 0.5401], ["C", 0.3287, 0.9957, 0.5375], ["C", 0.1688, 0.1692, 0.5403], ["C", 0.333, 0.4991, 0.539], ["C", 0.4978, 0.8323, 0.537], ["C", 0.4996, 0.3337, 0.5377], ["C", 0.665, 0.6672, 0.5397], ["C", 0.8305, 0.9952, 0.5398], ["C", 0.666, 0.166, 0.5382], ["C", 0.834, 0.5026, 0.5398], ["C", 0.0032, 0.8352, 0.5387], ["C", 0.9958, 0.3305, 0.5389], ["Si", 0.1639, 0.6656, 0.5005], ["Si", 0.331, 0.9993, 0.4996], ["Si", 0.1666, 0.1674, 0.5017], ["Si", 0.3332, 0.4986, 0.5002], ["Si", 0.5008, 0.8331, 0.4987], ["Si", 0.5004, 0.3343, 0.5007], ["Si", 0.6675, 0.667, 0.5016], ["Si", 0.8335, 0.9985, 0.5016], ["Si", 0.6674, 0.1676, 0.4999], ["Si", 0.8333, 0.5007, 0.5016], ["Si", 0.0006, 0.8338, 0.5012], ["Si", 0.9988, 0.332, 0.5013], ["C", 0.1667, 0.5, 0.488], ["C", 0.3333, 0.8333, 0.488], ["C", 0.1667, 1.0, 0.488], ["C", 0.3333, 0.3333, 0.488], ["C", 0.5, 0.6667, 0.488], ["C", 0.5, 0.1667, 0.488], ["C", 0.6667, 0.5, 0.488], ["C", 0.8333, 0.8333, 0.488], ["C", 0.6667, 1.0, 0.488], ["C", 0.8333, 0.3333, 0.488], ["C", 0.0, 0.6667, 0.488], ["C", 0.0, 0.1667, 0.488], ["Si", 0.1667, 0.5, 0.4499], ["Si", 0.3333, 0.8333, 0.4499], ["Si", 0.1667, 1.0, 0.4499], ["Si", 0.3333, 0.3333, 0.4499], ["Si", 0.5, 0.6667, 0.4499], ["Si", 0.5, 0.1667, 0.4499], ["Si", 0.6667, 0.5, 0.4499], ["Si", 0.8333, 0.8333, 0.4499], ["Si", 0.6667, 1.0, 0.4499], ["Si", 0.8333, 0.3333, 0.4499], ["Si", 0.0, 0.6667, 0.4499], ["Si", 0.0, 0.1667, 0.4499], ["C", 0.1667, 0.6667, 0.4373], ["C", 0.3333, 0.0, 0.4373], ["C", 0.1667, 0.1667, 0.4373], ["C", 0.3333, 0.5, 0.4373], ["C", 0.5, 0.8333, 0.4373], ["C", 0.5, 0.3333, 0.4373], ["C", 0.6667, 0.6667, 0.4373], ["C", 0.8333, 0.0, 0.4373], ["C", 0.6667, 0.1667, 0.4373], ["C", 0.8333, 0.5, 0.4373], ["C", 0.0, 0.8333, 0.4373], ["C", 0.0, 0.3333, 0.4373], ["Si", 0.1667, 0.6667, 0.3993], ["Si", 0.3333, 0.0, 0.3993], ["Si", 0.1667, 0.1667, 0.3993], ["Si", 0.3333, 0.5, 0.3993], ["Si", 0.5, 0.8333, 0.3993], ["Si", 0.5, 0.3333, 0.3993], ["Si", 0.6667, 0.6667, 0.3993], ["Si", 0.8333, 0.0, 0.3993], ["Si", 0.6667, 0.1667, 0.3993], ["Si", 0.8333, 0.5, 0.3993], ["Si", 0.0, 0.8333, 0.3993], ["Si", 0.0, 0.3333, 0.3993], ["C", 1.0, 0.5, 0.3867], ["C", 0.1667, 0.8333, 0.3867], ["C", 0.0, 0.0, 0.3867], ["C", 0.1667, 0.3333, 0.3867], ["C", 0.3333, 0.6667, 0.3867], ["C", 0.3333, 0.1667, 0.3867], ["C", 0.5, 0.5, 0.3867], ["C", 0.6667, 0.8333, 0.3867], ["C", 0.5, 1.0, 0.3867], ["C", 0.6667, 0.3333, 0.3867], ["C", 0.8333, 0.6667, 0.3867], ["C", 0.8333, 0.1667, 0.3867], ["Si", 1.0, 0.5, 0.3487], ["Si", 0.1667, 0.8333, 0.3487], ["Si", 0.0, 0.0, 0.3487], ["Si", 0.1667, 0.3333, 0.3487], ["Si", 0.3333, 0.6667, 0.3487], ["Si", 0.3333, 0.1667, 0.3487], ["Si", 0.5, 0.5, 0.3487], ["Si", 0.6667, 0.8333, 0.3487], ["Si", 0.5, 1.0, 0.3487], ["Si", 0.6667, 0.3333, 0.3487], ["Si", 0.8333, 0.6667, 0.3487], ["Si", 0.8333, 0.1667, 0.3487], ["C", 0.1667, 0.6667, 0.336], ["C", 0.3333, 0.0, 0.336], ["C", 0.1667, 0.1667, 0.336], ["C", 0.3333, 0.5, 0.336], ["C", 0.5, 0.8333, 0.336], ["C", 0.5, 0.3333, 0.336], ["C", 0.6667, 0.6667, 0.336], ["C", 0.8333, 0.0, 0.336], ["C", 0.6667, 0.1667, 0.336], ["C", 0.8333, 0.5, 0.336], ["C", 0.0, 0.8333, 0.336], ["C", 0.0, 0.3333, 0.336], ["H", 0.1667, 0.6667, 0.3144], ["H", 0.3333, 0.0, 0.3144], ["H", 0.1667, 0.1667, 0.3144], ["H", 0.3333, 0.5, 0.3144], ["H", 0.5, 0.8333, 0.3144], ["H", 0.5, 0.3333, 0.3144], ["H", 0.6667, 0.6667, 0.3144], ["H", 0.8333, 0.0, 0.3144], ["H", 0.6667, 0.1667, 0.3144], ["H", 0.8333, 0.5, 0.3144], ["H", 0.0, 0.8333, 0.3144], ["H", 0.0, 0.3333, 0.3144], ["Si", 0.0012, 0.5002, 0.9965], ["Si", 0.1665, 0.8359, 0.0001], ["Si", 0.002, 0.0004, 0.0009], ["Si", 0.1699, 0.334, 0.9994], ["Si", 0.336, 0.6654, 0.0006], ["Si", 0.3318, 0.1653, 1.0], ["Si", 0.5003, 0.5009, 0.0017], ["Si", 0.6702, 0.8349, 0.002], ["Si", 0.5002, 0.001, 0.0003], ["Si", 0.6647, 0.3329, 0.9998], ["Si", 0.833, 0.6692, 0.9999], ["Si", 0.8337, 0.1657, 0.0002], ["C", 0.1677, 0.667, 0.0109], ["C", 0.3345, 0.0005, 0.0128], ["C", 0.1679, 0.1669, 0.0129], ["C", 0.3338, 0.5004, 0.0135], ["C", 0.5007, 0.8349, 0.0128], ["C", 0.4987, 0.3326, 0.0124], ["C", 0.667, 0.6671, 0.0138], ["C", 0.8362, 0.0016, 0.0131], ["C", 0.6672, 0.1672, 0.0124], ["C", 0.834, 0.4996, 0.0112], ["C", 0.0007, 0.8338, 0.0132], ["C", 0.0005, 0.3341, 0.0113], ["Si", 0.1663, 0.6662, 0.0499], ["Si", 0.3334, 1.0, 0.0506], ["Si", 0.167, 0.1667, 0.0506], ["Si", 0.3331, 0.4999, 0.0509], ["Si", 0.4997, 0.8335, 0.0508], ["Si", 0.4995, 0.333, 0.0506], ["Si", 0.6668, 0.6667, 0.0511], ["Si", 0.8342, 0.0004, 0.0509], ["Si", 0.6669, 0.167, 0.0505], ["Si", 0.8337, 0.4996, 0.0498], ["Si", 0.0002, 0.8333, 0.0507], ["Si", 0.9998, 0.3337, 0.0498], ["C", 0.1667, 0.5, 0.0632], ["C", 0.3333, 0.8333, 0.0632], ["C", 0.1667, 1.0, 0.0632], ["C", 0.3333, 0.3333, 0.0632], ["C", 0.5, 0.6667, 0.0632], ["C", 0.5, 0.1667, 0.0632], ["C", 0.6667, 0.5, 0.0632], ["C", 0.8333, 0.8333, 0.0632], ["C", 0.6667, 1.0, 0.0632], ["C", 0.8333, 0.3333, 0.0632], ["C", 0.0, 0.6667, 0.0632], ["C", 0.0, 0.1667, 0.0632], ["Si", 0.1667, 0.5, 0.1013], ["Si", 0.3333, 0.8333, 0.1013], ["Si", 0.1667, 1.0, 0.1013], ["Si", 0.3333, 0.3333, 0.1013], ["Si", 0.5, 0.6667, 0.1013], ["Si", 0.5, 0.1667, 0.1013], ["Si", 0.6667, 0.5, 0.1013], ["Si", 0.8333, 0.8333, 0.1013], ["Si", 0.6667, 1.0, 0.1013], ["Si", 0.8333, 0.3333, 0.1013], ["Si", 0.0, 0.6667, 0.1013], ["Si", 0.0, 0.1667, 0.1013], ["C", 0.1667, 0.6667, 0.114], ["C", 0.3333, 0.0, 0.114], ["C", 0.1667, 0.1667, 0.114], ["C", 0.3333, 0.5, 0.114], ["C", 0.5, 0.8333, 0.114], ["C", 0.5, 0.3333, 0.114], ["C", 0.6667, 0.6667, 0.114], ["C", 0.8333, 0.0, 0.114], ["C", 0.6667, 0.1667, 0.114], ["C", 0.8333, 0.5, 0.114], ["C", 0.0, 0.8333, 0.114], ["C", 0.0, 0.3333, 0.114], ["Si", 0.1667, 0.6667, 0.152], ["Si", 0.3333, 0.0, 0.152], ["Si", 0.1667, 0.1667, 0.152], ["Si", 0.3333, 0.5, 0.152], ["Si", 0.5, 0.8333, 0.152], ["Si", 0.5, 0.3333, 0.152], ["Si", 0.6667, 0.6667, 0.152], ["Si", 0.8333, 0.0, 0.152], ["Si", 0.6667, 0.1667, 0.152], ["Si", 0.8333, 0.5, 0.152], ["Si", 0.0, 0.8333, 0.152], ["Si", 0.0, 0.3333, 0.152], ["C", 1.0, 0.5, 0.1645], ["C", 0.1667, 0.8333, 0.1645], ["C", 0.0, 0.0, 0.1645], ["C", 0.1667, 0.3333, 0.1645], ["C", 0.3333, 0.6667, 0.1645], ["C", 0.3333, 0.1667, 0.1645], ["C", 0.5, 0.5, 0.1645], ["C", 0.6667, 0.8333, 0.1645], ["C", 0.5, 1.0, 0.1645], ["C", 0.6667, 0.3333, 0.1645], ["C", 0.8333, 0.6667, 0.1645], ["C", 0.8333, 0.1667, 0.1645], ["Si", 1.0, 0.5, 0.2026], ["Si", 0.1667, 0.8333, 0.2026], ["Si", 0.0, 0.0, 0.2026], ["Si", 0.1667, 0.3333, 0.2026], ["Si", 0.3333, 0.6667, 0.2026], ["Si", 0.3333, 0.1667, 0.2026], ["Si", 0.5, 0.5, 0.2026], ["Si", 0.6667, 0.8333, 0.2026], ["Si", 0.5, 1.0, 0.2026], ["Si", 0.6667, 0.3333, 0.2026], ["Si", 0.8333, 0.6667, 0.2026], ["Si", 0.8333, 0.1667, 0.2026], ["C", 0.1667, 0.6667, 0.2153], ["C", 0.3333, 0.0, 0.2153], ["C", 0.1667, 0.1667, 0.2153], ["C", 0.3333, 0.5, 0.2153], ["C", 0.5, 0.8333, 0.2153], ["C", 0.5, 0.3333, 0.2153], ["C", 0.6667, 0.6667, 0.2153], ["C", 0.8333, 0.0, 0.2153], ["C", 0.6667, 0.1667, 0.2153], ["C", 0.8333, 0.5, 0.2153], ["C", 0.0, 0.8333, 0.2153], ["C", 0.0, 0.3333, 0.2153], ["H", 0.1667, 0.6667, 0.2368], ["H", 0.3333, 0.0, 0.2368], ["H", 0.1667, 0.1667, 0.2368], ["H", 0.3333, 0.5, 0.2368], ["H", 0.5, 0.8333, 0.2368], ["H", 0.5, 0.3333, 0.2368], ["H", 0.6667, 0.6667, 0.2368], ["H", 0.8333, 0.0, 0.2368], ["H", 0.6667, 0.1667, 0.2368], ["H", 0.8333, 0.5, 0.2368], ["H", 0.0, 0.8333, 0.2368], ["H", 0.0, 0.3333, 0.2368], ["N", 0.6222, 0.5646, 0.7889], ["N", 0.3586, 0.4408, 0.815], ["Ba", 0.3696, 0.7014, 0.7295], ["O", 0.821, 0.1469, 0.9669], ["Ta", 0.4743, 0.3744, 0.798], ["O", 0.8005, 0.322, 0.7196], ["O", 0.5221, 0.3235, 0.9157], ["N", 0.6492, 0.1482, 0.9215], ["N", 0.7087, 0.8636, 0.8021], ["O", 0.6448, 0.5424, 0.8688], ["O", 0.9383, 0.9631, 0.8433], ["O", 0.4024, 0.6812, 0.7794], ["Ta", 0.0444, 0.1051, 0.6623], ["N", 0.1753, 0.8364, 0.5883], ["N", 0.6667, 0.8381, 0.9672], ["Ba", 0.1942, 0.182, 0.7285], ["N", 0.2297, 0.8862, 0.7161], ["Ba", 0.6304, 0.4532, 0.7281], ["O", 0.4782, 0.4803, 0.6463], ["Ba", 0.2426, 0.7457, 0.9305], ["N", 0.0659, 0.6169, 0.7564], ["O", 0.8754, 0.4608, 0.8168], ["Ta", 0.5288, 0.6791, 0.9489], ["O", 0.1629, 0.3571, 0.5853], ["O", 0.9277, 0.0512, 0.6942], ["O", 0.3328, 0.0219, 0.9228], ["O", 0.9801, 0.1462, 0.7939], ["O", 0.6086, 0.8232, 0.5845], ["N", 0.8125, 0.1531, 0.586], ["Ba", 0.7984, 0.0777, 0.7467], ["O", 0.3565, 0.665, 0.9669], ["O", 0.1579, 0.1432, 0.9188], ["O", 0.8275, 0.6792, 0.9681], ["Ta", 0.6858, 0.0104, 0.9399], ["O", 0.6432, 0.3176, 0.9666], ["Ba", 0.3874, 0.6242, 0.6081], ["O", 0.4649, 0.6901, 0.8399], ["O", 0.0474, 0.3342, 0.7453], ["O", 0.8205, 0.0169, 0.9162], ["Ba", 0.7045, 0.4959, 0.6202], ["Ta", 0.4207, 0.0278, 0.7032], ["O", 0.3987, 0.2947, 0.7654], ["Ta", 0.3239, 0.4898, 0.8527], ["Ba", 0.1401, 0.7276, 0.6647], ["O", 0.7679, 0.1417, 0.8356], ["Ba", 0.1114, 0.4426, 0.7948], ["O", 0.7365, 0.2239, 0.7815], ["O", 0.9162, 0.6323, 0.7118], ["N", 0.778, 0.291, 0.6318], ["O", 0.3438, 0.3292, 0.8681], ["Ta", 0.8531, 0.0334, 0.8196], ["O", 0.5047, 0.5159, 0.9686], ["Ba", 0.8247, 0.5413, 0.9334], ["O", 0.1833, 0.3385, 0.9675], ["Ta", 0.1445, 0.9992, 0.9424], ["O", 0.4384, 0.9988, 0.6673], ["Ta", 0.5086, 0.1681, 0.9405], ["O", 0.9945, 0.4804, 0.5866], ["O", 0.0101, 0.9949, 0.5852], ["N", 0.2235, 0.2656, 0.6764], ["O", 0.0057, 0.5042, 0.9635], ["O", 0.0529, 0.8476, 0.9169], ["Ba", 0.0335, 0.2913, 0.9313], ["O", 0.5499, 0.9817, 0.7203], ["O", 0.3891, 0.5606, 0.8895], ["Ba", 0.7676, 0.168, 0.6747], ["O", 0.5461, 0.2664, 0.8188], ["O", 0.6119, 0.6199, 0.9188], ["O", 0.9853, 0.8583, 0.7579], ["O", 0.506, 0.0094, 0.9664], ["O", 0.8475, 0.7001, 0.5847], ["Ta", 0.9252, 0.2995, 0.6103], ["O", 0.3636, 0.1481, 0.5825], ["Ta", 0.5053, 0.4576, 0.8938], ["Ta", 0.5281, 0.6767, 0.8035], ["O", 0.4496, 0.2098, 0.7106], ["O", 0.3295, 0.1499, 0.9665], ["O", 0.1677, 0.8522, 0.9672], ["O", 0.5235, 0.8236, 0.9229], ["Ta", 0.0513, 0.7628, 0.7358], ["O", 0.2995, 0.5934, 0.6578], ["O", 0.0124, 0.0037, 0.9677], ["O", 0.1415, 0.4519, 0.8494], ["N", 0.9858, 0.2044, 0.6389], ["Ta", 0.3561, 0.4694, 0.6734], ["O", 0.489, 0.4872, 0.5847], ["N", 0.0875, 0.9787, 0.6398], ["O", 0.1225, 0.5289, 0.7014], ["Ba", 0.2703, 0.2427, 0.6147], ["Ta", 0.7283, 0.2742, 0.8154], ["Ba", 0.8941, 0.7197, 0.8033], ["O", 0.4482, 0.5305, 0.7074], ["Ba", 0.5527, 0.0814, 0.6059], ["O", 0.6593, 0.3246, 0.583], ["Ta", 0.0252, 0.8441, 0.6079], ["Ba", 0.6788, 0.8225, 0.8813], ["O", 0.9566, 0.6851, 0.6317], ["Ta", 0.9922, 0.4572, 0.7287], ["Ba", 0.1793, 0.0469, 0.877]]}, "definitions": "The barrier for holes is the channel's valence edge less the insulator's, and that for electrons is the insulator's conduction edge less the channel's. By our own rule, the glass's valence edge passes over one filled level for every 20 anions, which in oxides usually puts it 0.2 to 0.7 eV under the highest, and with nitrogen can put it further. Its conduction edge passes over up to as many empty levels that are spread over fewer than ten atoms.", "run_times": ["r²SCAN and HSE06 on the channel's crystal (8 atoms): 8 s on 16 vCPUs (Intel Xeon).", "melt, quench and vibrations of the glass with PET-MAD, 6 runs (93 atoms): 773 to 3,819 s each on 4 vCPUs (AMD EPYC, Intel Xeon).", "r²SCAN relaxation of the glass in the DFT code, 6 runs (93 atoms): 289 to 1,192 s each on 16 vCPUs (Intel Xeon).", "levels of the glass in the DFT code, once with HSE06 and twice with dielectric-dependent PBE0, 6 runs (93 atoms): 392 to 737 s each on 16 vCPUs (Intel Xeon).", "melt and quench of the insulator on the channel with PET-MAD, 10 runs (267 atoms): 1,171 to 1,638 s each on 16 vCPUs (AMD EPYC).", "r²SCAN relaxation of the stack in the DFT code, 10 runs (363 atoms): 217 to 881 s each on 16 vCPUs (Intel Xeon)."]}